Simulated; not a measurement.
{"formula": "Hf2Mo3B4", "space_group": "Pnma", "property": "relaxed structure and formation energy", "method": {"name": "r²SCAN", "program": "dft", "known_error": "On alloys and other crystals with few anions or none in our tests, it missed measured formation enthalpies by 0.05 eV per atom and volumes by 1.5% on average. Its competing phases and elements may have used any of our builds. Put on one zero, their energies agreed within 0.13 meV per atom in nine of ten, but about one magnetic run in fifty ended in another state."}, "notes": ["A learned potential took the relaxation's first steps, and DFT finished it. No distortion of lower symmetry was looked for, except any that an order of spins or orbitals brings, so the crystal may be unstable against one.", "The values with spin–orbit coupling rest on a further run, with no atom moved. All the others leave it out.", "The hull is built from a list of measured and predicted phases of these elements, in the same method. Most of those were relaxed by a learned potential and then loosely by DFT, which in a few left the potential's cell as it was.", "In our tests the cohesive energies of 22 transition metals missed by 0.4 eV per atom on average, and a compound carries its elements' errors in proportion.", "The states at the Fermi level are averaged over about 0.1 eV.", "A label such as Mo1 counts that element's sites, in the structure's order.", "The formation energy is relative to hcp Hf, bcc Mo and α-rhombohedral B.", "Our list of phases has no other structure of this formula, so none was compared."], "values": {"formation_energy_eV_per_atom": -0.723, "energy_above_hull_meV_per_atom": 0, "cohesive_energy_eV_per_atom": 6.77, "band_gap_eV": 0.0, "states_at_fermi_level_per_eV_per_atom": 0.22, "unenhanced_sommerfeld_coefficient_mJ_per_K2_per_mol_of_atoms": 0.51, "density_g_per_cm3": 10.56, "volume_Å3_per_atom": 12.02, "magnetic_order": "none", "formation_energy_with_spin_orbit_eV_per_atom": -0.724, "band_gap_with_spin_orbit_eV": 0.0, "states_at_fermi_level_with_spin_orbit_per_eV_per_atom": 0.21, "dimensions_of_bonding": 3, "is_polar": false, "nearest_neighbours_Å": {"B–B": 1.89, "Mo–B": 2.28, "Hf–B": 2.46}, "neighbours": {"Hf": "7 B (6 at 2.46 to 2.55 and 1 at 2.98 Å), 7 Mo at 2.84 to 3.27 Å and 4 Hf (2 at 3.13, 1 at 3.20 and 1 at 3.52 Å)", "Mo1": "6 B at 2.39 to 2.54 Å, 4 Mo (2 at 2.67 and 2 at 2.68 Å) and 4 Hf (2 at 2.84 and 2 at 2.88 Å) [MoB₆ octahedron, angles 87 to 93°]", "Mo2": "6 B at 2.28 to 2.36 Å, 5 Mo at 2.67 to 3.10 Å and 5 Hf at 3.01 to 3.27 Å", "B1": "1 B at 1.89 Å, 4 Mo (2 at 2.36, 1 at 2.39 and 1 at 2.54 Å) and 4 Hf (2 at 2.50 and 2 at 2.55 Å)", "B2": "1 B at 1.89 Å, 6 Mo at 2.32 to 2.48 Å and 2 Hf at 2.52 Å", "B3": "1 B at 1.89 Å, 4 Mo at 2.28 to 2.49 Å and 4 Hf (3 at 2.46 to 2.55 and 1 at 2.98 Å)"}, "lowest_mixture_of_other_formulas": [{"formula": "HfB2", "space_group": "P6/mmm", "share_of_atoms": 0.667, "formation_energy_eV_per_atom": -1.07, "structure_is_from": "the Materials Project"}, {"formula": "Mo", "share_of_atoms": 0.333}], "energy_above_that_mixture_meV_per_atom": -10}, "structure": {"cell": {"a": 5.964, "b": 11.738, "c": 6.182}, "sites": [["Hf", "8d", 0.0277, 0.1, 0.1737], ["Mo", "4c", 0.354, 0.25, 0.9972], ["Mo", "8d", 0.1748, 0.1221, 0.6816], ["B", "4c", 0.2389, 0.25, 0.3929], ["B", "4c", 0.462, 0.25, 0.6099], ["B", "8d", 0.1375, 0.538, 0.4745]], "relaxed_in": "r²SCAN", "before_relaxation": {"source": "a guess, made by putting other elements into another crystal's structure, and relaxing or resizing it with learned potentials", "space_group": "Pnma", "cell": {"a": 6, "b": 11.774, "c": 6.19}, "sites": [["Hf", "8d", 0.028, 0.1, 0.1721], ["Mo", "4c", 0.3565, 0.25, 0.9956], ["Mo", "8d", 0.1774, 0.1238, 0.6799], ["B", "4c", 0.2433, 0.25, 0.3911], ["B", "4c", 0.4635, 0.25, 0.605], ["B", "8d", 0.1317, 0.539, 0.4758]]}}, "notes_on_the_results": {"notes": ["The relaxed crystal is itself among the listed phases, one built by analogy with a form of Hf₂Mo₃Si₄.", "No lower state came from starting with parallel spins."]}, "run_times": {"relaxation_and_ground_state": ["The learned potential PET-MAD, first guess at the structure, which DFT may not use (36 atoms): 10 s on 4 vCPUs (AMD EPYC).", "r²SCAN single point (36 atoms, 24 k-points, spin-polarised): 73 s on 4 vCPUs (Intel Xeon).", "r²SCAN single point, 4 runs (36 atoms): from 25 s (72 k-points, light settings) to 47 s (72 k-points, spin-polarised, light settings) on 16 vCPUs (Intel Xeon), summing to 2.5 min.", "r²SCAN relaxation (36 atoms, 100 k-points, 6 steps): 51 s on 16 vCPUs (Intel Xeon).", "r²SCAN single point with band energies (36 atoms, 120 k-points, bands at 130 k-points): 1.8 min on 16 vCPUs (Intel Xeon).", "r²SCAN single point with density of states (36 atoms, 75 k-points, 600-point k-mesh for the density of states): 52 s on 16 vCPUs (Intel Xeon).", "r²SCAN+SOC single point with density of states (36 atoms, 75 k-points, 600-point k-mesh for the density of states): 2.5 min on 16 vCPUs (Intel Xeon).", "Together these used 2.3 vCPU-hours."]}}